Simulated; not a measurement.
{"formula": "TlS", "space_group": "I4/mcm", "property": "relaxed structure and ground state", "method": {"name": "B3LYP", "program": "dft", "in_general": "The crystal is relaxed with density functional theory in a plane-wave PAW code, using B3LYP, a hybrid functional that was fitted to molecules, with a fifth of exact exchange, with spin. DFT starts from a learned potential's guess (PET-MAD or PET-OMat) where that lies near the starting structure, and from the starting structure too where the guess goes far. A few collinear magnetic orders are tried wherever a moment survives, and the relaxation keeps the starting symmetry unless such an order lowers it. All this is at 0 K, for perfectly ordered crystals, without zero-point energy, spin–orbit coupling, a Hubbard U or long-range dispersion forces. Here r²SCAN relaxes each crystal first and searches its magnetic orders. B3LYP then relaxes it again on a coarser k-mesh, and its energy is corrected to the usual mesh by the change that r²SCAN shows between the two. In HSE06, where we tested it, that leaves an error of about 2 meV per atom in an insulator, and up to 20 in a metal. Where both functionals give a crystal no moments and a gap of over 0.15 eV, and r²SCAN shows that the coarser mesh displaces its structure, that is corrected in the same way.", "caveats": ["Spin–orbit coupling, which is left out, may narrow this gap. In our tests on 202 insulators with thallium, pooled over methods from PBE and r²SCAN to hybrids and G₀W₀, it took 0.15 eV off the gap in the median, and up to 1.0."]}, "values": {"volume_Å3_per_atom": 29.76, "density_g_per_cm3": 6.6, "formation_energy_eV_per_atom": -0.286, "band_gap_eV": 2.16, "least_direct_gap_eV": 2.24, "magnetic_order": "none"}, "structure": {"cell": {"a": 8.215, "c": 7.055}, "sites": [["Tl", "4a", 0, 0, 0.25], ["Tl", "4b", 0, 0.5, 0.25], ["S", "8h", 0.1638, 0.6638, 0]], "relaxed_in": "B3LYP", "starting_structure": "a measured one from the Crystallography Open Database", "before_relaxation": {"space_group": "I4/mcm", "cell": {"a": 7.786, "c": 6.8}, "sites": [["Tl", "4a", 0, 0, 0.25], ["Tl", "4b", 0, 0.5, 0.25], ["S", "8h", 0.179, 0.679, 0]]}}, "measured": ["Measured at an unlisted temperature: a = 7.786 Å and c = 6.800 Å (Hahn and Klingler, Zeitschrift für anorganische und allgemeine Chemie 260, 110, 1949; COD 1538054). The relaxed volume is 15.5% larger. In the measured cell, the relaxed fractional coordinates put every atom within 0.17 Å of its measured place."], "notes_on_the_results": {"notes": ["Relaxed TlS: space group I4/mcm, 8 atoms in the primitive cell, 29.76 Å³ per atom, 6.60 g/cm³", "Neighbours: Tl1 has 2 Tl at 3.53 Å (180° apart). Tl2 has 4 S at 2.59 Å [TlS₄ tetrahedron, angles 94 to 118°]. S has 2 Tl at 2.59 Å (86° apart).", "The strongest bonds, judged by their lengths, form chains, and the shortest contact between those is Tl–S at 3.54 Å.", "Formation energy: −0.286 eV per atom, from hcp Tl (space group P6_3/mmc) and orthorhombic S₈ (space group Fddd).", "Magnetism: no moments.", "r²SCAN had relaxed the crystal to 26.75 Å³ per atom.", "Band gap (B3LYP): 2.16 eV, indirect, from the zone-boundary point k = (1, 0, 0) to a point near k = (0.5, 0.5, 0.23). The least direct gap is 2.24 eV, at the zone-boundary point k = (1, 0, 0). Spin–orbit coupling, which is left out, may narrow this gap. In our tests on 202 insulators with thallium, pooled over methods from PBE and r²SCAN to hybrids and G₀W₀, it took 0.15 eV off the gap in the median, and up to 1.0. On this structure r²SCAN's gap is 1.29 eV, and its least direct gap is 1.48 eV. Here k is in the reciprocal axes of the conventional cell."]}, "run_times": {"this_calculation": ["r²SCAN single point, 3 runs (8 atoms): from 9 s (6×6×6 k-mesh) to 24 s (45 k-points, spin-polarised) on 4 vCPUs (Intel Xeon), summing to 43 s.", "r²SCAN relaxation, 2 runs (8 atoms, 4 steps): 28 s (45 k-points) and 29 s (192 k-points) on 4 vCPUs (Intel Xeon).", "B3LYP relaxation (8 atoms, 45 k-points, 6 steps): 4.8 min on 16 vCPUs (AMD EPYC).", "r²SCAN single point with band energies, 2 runs (8 atoms, 45 k-points): 4 s (bands at 9 k-points) and 9 s (bands at 35 k-points) on 4 vCPUs (Intel Xeon).", "B3LYP single point with band energies (8 atoms, 4×4×4 k-mesh, bands at 3 k-points): 54 s on 16 vCPUs (AMD EPYC).", "Together these used 99 vCPU-minutes."]}}